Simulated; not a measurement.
{"formula": "KGaSb4", "space_group": "Pnma", "property": "electric field gradients and quadrupole couplings", "method": {"name": "r²SCAN+rVV10", "program": "dft", "known_error": "In our tests on 74 crystals, 83 quadrupole couplings of various elements lay typically 10% from the measured ones, and within 25% four times in five, though small ones can be far off."}, "notes": ["The gradients are for atoms at rest. Vzz is the tensor's principal value of largest size. A coupling is the size of eQVzz/h, for the isotope's tabulated quadrupole moment Q (Stone, IAEA, INDC(NDS)-0833, 2021). A site's number counts its element's sites in the structure's order.", "Spin–orbit coupling is left out, which can move the gradients at and beside Sb. In our tests it moved some heavy elements' by next to nothing, and Bi's in Bi₂Se₃ by over half.", "The remaining notes are on the crystal's structure and ground state.", "Without spin–orbit coupling, a narrow gap in r²SCAN+rVV10 of a compound of Sb, Te, Hg or Tl can be too wide as well as too narrow."], "caution": "Some of these results are doubtful; see the notes after them.", "structure": {"cell": {"a": 10.384, "b": 4.218, "c": 17.774}, "sites": [["K", "4c", 0.1835, 0.25, 0.0664], ["Ga", "4c", 0.3127, 0.25, 0.8698], ["Sb", "4c", 0.0317, 0.25, 0.5513], ["Sb", "4c", 0.3349, 0.25, 0.4], ["Sb", "4c", 0.382, 0.25, 0.7258], ["Sb", "4c", 0.4349, 0.25, 0.2514]], "relaxed_in": "r²SCAN+rVV10", "starting_structure": "a calculated one from the Materials Project"}, "values": {"sites": {"K": {"Vzz_1e21_V_per_m2": 0.32, "asymmetry": 0.82, "isotope": "39K", "quadrupole_coupling_size_MHz": 0.474, "highest_NQR_line_MHz": 0.262}, "Ga": {"Vzz_1e21_V_per_m2": 0.73, "asymmetry": 0.19, "isotope": "69Ga", "quadrupole_coupling_size_MHz": 3.03, "highest_NQR_line_MHz": 1.52}, "Sb1": {"Vzz_1e21_V_per_m2": -30.1, "asymmetry": 0.29, "Vzz_axis": "at 25° to its shortest bond (to Ga)", "isotope": "121Sb", "quadrupole_coupling_size_MHz": 395, "highest_NQR_line_MHz": 117}, "Sb2": {"Vzz_1e21_V_per_m2": 24.3, "asymmetry": 0.68, "Vzz_axis": "towards a neighbouring Sb", "isotope": "121Sb", "quadrupole_coupling_size_MHz": 319, "highest_NQR_line_MHz": 89.0}, "Sb3": {"Vzz_1e21_V_per_m2": -30.6, "asymmetry": 0.25, "Vzz_axis": "along c", "isotope": "121Sb", "quadrupole_coupling_size_MHz": 401, "highest_NQR_line_MHz": 119}, "Sb4": {"Vzz_1e21_V_per_m2": -13.6, "asymmetry": 0.07, "Vzz_axis": "at 59° to its shortest bond (to Sb)", "isotope": "121Sb", "quadrupole_coupling_size_MHz": 179, "highest_NQR_line_MHz": 53.6}}}, "ground_state": {"method": "r²SCAN+rVV10", "program": "dft", "energy_above_hull_meV_per_atom": 0, "magnetic_order": "none"}, "notes_on_the_results": {"notes": ["By Löwdin's projections, Sb1's p orbital along the axis of Vzz holds 1.37 electrons, and the two across it 1.01 each on average; Sb2's p orbital along the axis of Vzz holds 1.01 electrons, and the two across it 1.28 each on average; Sb3's p orbital along the axis of Vzz holds 1.36 electrons, and the two across it 1.02 each on average. These counts move charge from anions to cations, so they compare only between sites with like neighbours, and to about 0.03 electron. In our tests such counts followed large changes of a gradient, but not always those of about 10%.", "Where the asymmetry is near 1, Vzz's sign and axis say little."]}, "run_times": {"this_property": ["r²SCAN+rVV10 single point with electric field gradients (24 atoms, 60 k-points): 18 s on 16 vCPUs (AMD EPYC).", "r²SCAN+rVV10 single point (24 atoms, 60 k-points): 42 s on 16 vCPUs (AMD EPYC).", "Together these used 16 vCPU-minutes."]}}